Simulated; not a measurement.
{"formula": "Ga3AlO6", "space_group": "P-1", "property": "electric field gradients and quadrupole couplings", "method": {"name": "r²SCAN", "program": "dft", "known_error": "In our tests on 74 crystals, 83 quadrupole couplings of various elements lay typically 10% from the measured ones, and within 25% four times in five, though small ones can be far off."}, "notes": ["The gradients are for atoms at rest. Vzz is the tensor's principal value of largest size. A coupling is the size of eQVzz/h, for the isotope's tabulated quadrupole moment Q (Stone, IAEA, INDC(NDS)-0833, 2021). A site's number counts its element's sites in the structure's order.", "The remaining notes are on the crystal's structure and ground state.", "The gap in r²SCAN is typically 20 to 30% too narrow, by our tests."], "caution": "Some of these results are doubtful; see the notes after them.", "values": {"sites": {"Ga1": {"Vzz_1e21_V_per_m2": 3.88, "asymmetry": 0.18, "isotope": "69Ga", "quadrupole_coupling_size_MHz": 16.1, "highest_NQR_line_MHz": 8.07}, "Ga2": {"Vzz_1e21_V_per_m2": 3.68, "asymmetry": 0.86, "isotope": "69Ga", "quadrupole_coupling_size_MHz": 15.2, "highest_NQR_line_MHz": 8.5}, "Ga3": {"Vzz_1e21_V_per_m2": -3.76, "asymmetry": 0.6, "isotope": "69Ga", "quadrupole_coupling_size_MHz": 15.6, "highest_NQR_line_MHz": 8.24}, "Al": {"Vzz_1e21_V_per_m2": 0.73, "asymmetry": 0.27, "Vzz_axis": "at 84° to its shortest bond (to O)", "isotope": "27Al", "quadrupole_coupling_size_MHz": 2.6, "highest_NQR_line_MHz": 0.768}, "O1": {"Vzz_1e21_V_per_m2": 4.04, "asymmetry": 0.23, "isotope": "17O", "quadrupole_coupling_size_MHz": 2.5, "highest_NQR_line_MHz": 0.742}, "O2": {"Vzz_1e21_V_per_m2": -10.9, "asymmetry": 0.1, "isotope": "17O", "quadrupole_coupling_size_MHz": 6.74, "highest_NQR_line_MHz": 2.02}, "O3": {"Vzz_1e21_V_per_m2": -7.69, "asymmetry": 0.6, "isotope": "17O", "quadrupole_coupling_size_MHz": 4.76, "highest_NQR_line_MHz": 1.35}, "O4": {"Vzz_1e21_V_per_m2": -7.79, "asymmetry": 0.57, "isotope": "17O", "quadrupole_coupling_size_MHz": 4.82, "highest_NQR_line_MHz": 1.37}, "O5": {"Vzz_1e21_V_per_m2": -10.1, "asymmetry": 0.04, "isotope": "17O", "quadrupole_coupling_size_MHz": 6.23, "highest_NQR_line_MHz": 1.87}, "O6": {"Vzz_1e21_V_per_m2": 4.65, "asymmetry": 0.25, "isotope": "17O", "quadrupole_coupling_size_MHz": 2.88, "highest_NQR_line_MHz": 0.854}}}, "structure": {"cell": {"a": 6.001, "b": 6.244, "c": 6.498, "alpha": 71.31, "beta": 62.51, "gamma": 76.06}, "sites": [["Ga", "2i", 0.0764, 0.3186, 0.1892], ["Ga", "2i", 0.1054, 0.1787, 0.7049], ["Ga", "2i", 0.401, 0.8149, 0.2957], ["Al", "2i", 0.4206, 0.6808, 0.8207], ["O", "2i", 0.0618, 0.6551, 0.0613], ["O", "2i", 0.1294, 0.9929, 0.248], ["O", "2i", 0.2335, 0.3286, 0.3884], ["O", "2i", 0.2851, 0.6709, 0.6145], ["O", "2i", 0.3706, 0.998, 0.7633], ["O", "2i", 0.4497, 0.352, 0.9365]], "relaxed_in": "r²SCAN", "starting_structure": "an ordered model of a disordered alloy, made by putting other elements into a structure from the Materials Project or the Crystallography Open Database and relaxing it with the learned potential PET-OMat"}, "ground_state": {"method": "r²SCAN", "program": "dft", "energy_above_hull_meV_per_atom": 3, "magnetic_order": "none"}, "notes_on_the_results": {"notes": ["By Löwdin's projections, Al's p orbital along the axis of Vzz holds 0.40 electrons, and the two across it 0.41 each on average. These counts move charge from anions to cations, so they compare only between sites with like neighbours, and to about 0.03 electron. In our tests an imbalance of under 0.2 electron followed the gradient poorly.", "Where the asymmetry is near 1, Vzz's sign and axis say little."]}, "run_times": {"this_property": ["r²SCAN single point with electric field gradients (20 atoms, 210 k-points): 12 s on 16 vCPUs (AMD EPYC).", "r²SCAN single point (20 atoms, 210 k-points): 13 s on 16 vCPUs (AMD EPYC).", "Together these used 6.7 vCPU-minutes."]}}